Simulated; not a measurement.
{"formula": "Ti5MoZn2", "space_group": "I4/mmm", "property": "plasma frequency and Fermi velocity", "method": {"name": "r²SCAN", "program": "The DFT code and BoltzTraP2 26.3.1", "known_error": "In our tests on 28 metals, its plasma frequencies missed the measured ones by 13% in the median and were mostly too high, most of all in the magnets Fe and FeSn, at 1.7 and 2.6 times the measured."}, "notes": ["BoltzTraP2 interpolated the bands from 387 irreducible k-points. The sums over the Fermi surface are at 300 K, without spin–orbit coupling. The plasma frequency is Drude's, unscreened. All electrons are taken to have one mean free path λ, which isn't calculated. Correlations that make electrons heavier are left out.", "These are the figures of the magnetic order that is given, and can change much with that order.", "The remaining notes are on the crystal's structure and ground state.", "r²SCAN can give a metal moments that are too large, or that the real one lacks, and can choose the wrong order."], "values": {"plasma_frequency_eV": 3.3, "rms_fermi_velocity_1e5_m_per_s": 2.8, "resistivity_times_mean_free_path_1e-16_ohm_m2": 13.5, "lowest_plasma_frequency_eV": 2.31, "highest_plasma_frequency_eV": 3.7, "resistivity_times_mean_free_path_along_best_axis_1e-16_ohm_m2": 11.0, "resistivity_times_mean_free_path_along_worst_axis_1e-16_ohm_m2": 24.4, "spin_polarisation_of_current_percent": 22}, "structure": {"cell": {"a": 4.58, "c": 12.224}, "sites": [["Ti", "2a", 0, 0, 0], ["Ti", "8g", 0, 0.5, 0.1238], ["Mo", "2b", 0, 0, 0.5], ["Zn", "4e", 0, 0, 0.2494]], "relaxed_in": "r²SCAN", "starting_structure": "a calculated one from the Alexandria database"}, "ground_state": {"method": "r²SCAN", "program": "dft", "energy_above_hull_meV_per_atom": 35, "magnetic_order": "ferromagnetic"}, "notes_on_the_results": {"notes": ["The plasma frequency is 3.70 eV in the ab plane and 2.31 along c, with a root mean square of 3.30.", "The resistivity times λ is 11.0 × 10⁻¹⁶ Ω m² in the ab plane and 24.4 along c, with a harmonic mean of 13.5.", "The mean plasma frequency is 2.58 eV for the majority spin and 2.07 eV for the minority spin, which add in squares. In these sums the two spins have 0.40 and 0.45 states per eV and atom, with root-mean-square velocities of 3.17 and 2.41 × 10⁵ m/s. With one relaxation time, the current's spin polarisation is 22%, in favour of the majority spin."]}, "run_times": {"this_property": ["r²SCAN single point with band energies, 5 runs (8 atoms, 1,024 k-points, spin-polarised): from 15 s (bands at 65 k-points) to 26 s (bands at 320 k-points) on 16 vCPUs (AMD EPYC), summing to 1.7 min.", "BoltzTraP2, band interpolation and Boltzmann transport, 3 runs (8 atoms, 16 bands): from 5 s (65 irreducible k-points) to 6 s (387 irreducible k-points) on 4 vCPUs (AMD EPYC), summing to 16 s.", "Together these used 28 vCPU-minutes."]}}